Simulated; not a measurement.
{"formula": "Ga2RuBr8", "space_group": "C2/m", "property": "effective masses", "method": {"name": "r²SCAN+rVV10 without spin–orbit coupling or phonons, as the bare bands' conductivity masses, averaged over each edge's carriers at 300 K", "program": "The DFT code and BoltzTraP2 26.3.1"}, "notes": ["A carrier's mass is the harmonic mean over directions.", "The distance to the next band is the least at one k-point, among the states within 0.1 eV of the edge.", "A density-of-states mass gives the effective density of states at 300 K, and can lie under the conductivity mass where a band isn't parabolic.", "Coordinates of k are in the reciprocal axes of the conventional cell.", "The remaining notes are on the crystal's structure and ground state.", "The gap of a halide in r²SCAN+rVV10 is typically 25 to 35% too narrow, by our tests."], "caution": "Some of these results are doubtful; see the notes after them.", "values": {"electron_mass_mₑ": 1.3, "electron_masses_by_direction_mₑ": {"at 11° from [101]": 0.7, "along b": 1.5, "at 28° from [10−1]": 3.4}, "electron_density_of_states_mass_mₑ": 1.2, "effective_density_of_conduction_states_at_300_K_per_cm3": 3.4e+19, "conduction_bottom_at": "Γ", "distance_to_the_next_conduction_band_eV": 0.35, "hole_mass_mₑ": 6.4, "hole_masses_by_direction_mₑ": {"at 26° from c": 4.6, "along b": 7.5, "at 3° from [101]": 8.7}, "hole_density_of_states_mass_mₑ": 5.4, "effective_density_of_valence_states_at_300_K_per_cm3": 3.2e+20, "valence_top_at": "zone-boundary point k = (1, 0, 0)", "distance_to_the_next_valence_band_eV": 0.0}, "structure": {"cell": {"a": 13.207, "b": 7.753, "c": 6.257, "beta": 93.37}, "sites": [["Ga", "4i", 0.1692, 0, 0.6017], ["Ru", "2a", 0, 0, 0], ["Br", "4i", 0.1664, 0, 0.2223], ["Br", "4i", 0.3386, 0, 0.7061], ["Br", "8j", 0.0766, 0.2246, 0.7635]], "relaxed_in": "r²SCAN+rVV10", "starting_structure": "a calculated one from the Alexandria database"}, "ground_state": {"method": "r²SCAN+rVV10", "program": "dft", "energy_above_hull_meV_per_atom": 26, "magnetic_order": "none"}, "notes_on_the_results": {"notes": ["The gap of these bands, 1.65 eV, is well under HSE06's with spin–orbit coupling, 2.75, but HSE06 can overstate the gaps of such compounds, so either may be the nearer.", "The remaining notes are on the crystal's structure and ground state.", "The crystal's relaxation moved far from the starting structure."], "on_the_method": {"known_error": "We have no test on bands as narrow as its holes', whose masses depend strongly on the functional, and whose real carriers often hop as small polarons."}}, "run_times": {"this_property": ["r²SCAN+rVV10 single point with band energies, 5 runs (11 atoms, 30 k-points): from 7 s (bands at 57 k-points) to 12 s (bands at 320 k-points) on 16 vCPUs, summing to 47 s.", "BoltzTraP2, band interpolation and Boltzmann transport (11 atoms, 5 bands, 572 irreducible k-points): 4 s on 4 vCPUs (AMD EPYC).", "Together these used 13 vCPU-minutes."]}}